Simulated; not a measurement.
{"formula": "BaTe", "space_group": "Fm-3m", "property": "point defect", "of": {"defect": "La on Ba's site"}, "method": {"name": "HSE06 supercell at one k-point, with the atoms held where r²SCAN+rVV10 left them after a search in PBEsol, and corrected for its size", "program": "VASP 6.6.1, with our DFT code for the band gap and the permittivities, and pydefect 0.10.1 for the correction", "known_error": "Twenty donors' levels were 0.13 eV from measured ones on average, but the eight deeper than 0.1 eV were 0.3 off and the worst 1.2."}, "notes": ["Charges from +1 to −1 were calculated, in a supercell of 54 atoms whose images lie 14.9 Å apart. There, at one mean-value k-point, away from Γ, VASP relaxed nine defect structures with PBEsol, and then, with r²SCAN+rVV10, the best at each charge that the defect held. A relaxation stops, often at its first step in the second functional, once it is predicted to gain under 4 meV more in the first or 8 meV in the second, and that gain is counted. One that runs out of steps may have up to 50 meV left. The size correction (after Kumagai and Oba) uses a static permittivity of 11.1.", "Only the nearest neighbours are listed, so longer bonds may be left out.", "A shallow level's depth isn't the hybrid's own, since the model takes its mass and permittivity from the study in r²SCAN.", "The remaining notes are on the crystal's structure and ground state.", "The gap in r²SCAN+rVV10 is typically 20 to 30% too narrow, by our tests.", "With spin–orbit coupling a gap in r²SCAN+rVV10 is usually too narrow, so it needn't be nearer the real one than the gap without."], "caution": "Some of these results are doubtful; see the notes after them.", "values": {"host_band_gap_eV": 2.3, "stable_charges": [1, 0], "transition_levels": [{"charges": "+1/0", "above_valence_band_eV": 2.26, "below_conduction_band_eV": 0.04, "kind": "shallow donor"}]}, "structure": {"cell": {"a": 7.016}, "sites": [["Ba", "4a", 0, 0, 0], ["Te", "4b", 0.5, 0.5, 0.5]], "relaxed_in": "r²SCAN+rVV10", "starting_structure": "a measured one from the Crystallography Open Database"}, "ground_state": {"method": "r²SCAN+rVV10", "program": "our DFT code", "energy_above_hull_meV_per_atom": 0, "magnetic_order": "none"}, "notes_on_the_results": {"notes": ["VASP then ran HSE06 on two of the defect's structures and on the perfect cell, with the atoms held. Those are the states that were stable in r²SCAN or might become so, with any other spin that lay lowest in PBEsol but that neither of the two could hold, and the hybrid hasn't tested any other charge. The valence-band top is the perfect cell's highest level, moved by r²SCAN's step from its k-point to the true top, and the gap of 2.3 eV is HSE06's by our DFT code. These values leave out spin–orbit coupling, which narrows the ground state's gap by 0.26 eV.", "As the Fermi level rises through the gap, the defect's charge goes from +1 to 0. (+1/0) is shallow: no deeper state of its electron was found, and a hydrogen-like model with a calculated band mass of 0.36 free-electron masses binds it by roughly 0.04 eV. No negative state was found to be stable in the gap.", "Counting from the valence-band top, the study from r²SCAN+rVV10's energies, in the same gap, has (+1/0) shallow, about 0.04 eV from the conduction-band bottom by a hydrogen-like model.", "At a charge of +1, it has 6 Te at 3.31 Å, where Ba had 6 Te at 3.51 Å.", "In HSE06 some of the charge is in a band at a charge of 0, so that state is left out.", "Where La has a partly filled d or f shell, its levels are less sure, since its structures and spins come from semilocal functionals, and a hybrid too can misplace such a shell. At a charge of −1 the extra electrons spread widely from each of the search's usual starting structures that settled in PBEsol, whose conduction band lies too low. So three distorted starting structures were relaxed again at a k-point where that band lies 0.22 eV higher. None gave a settled structure with those electrons localised in the gap. A DX centre isn't ruled out.", "These further numbers aren't settled. A state at a charge of 0 isn't counted, since some of the charge is in a band. If it is counted, then by HSE06's own states, at +1 and 0, (+1/0) lies 0.04 eV inside the conduction band. The energy of so spread an electron depends on the cell. At its one k-point, the perfect crystal's lowest empty level lies 0.29 eV above the conduction-band bottom, and the electron gains up to 0.06 eV by exchange with itself."]}, "run_times": {"this_property": ["Our DFT code, r²SCAN single point, 2 runs (2 atoms): 5 s (5×5×5 k-mesh) and 5 s (432 k-points) on 4 vCPUs (AMD EPYC).", "Our DFT code, r²SCAN single point with band energies, 4 runs (2 atoms): from 3 s (5×5×5 k-mesh, bands at 12 k-points) to 5 s (6×6×6 k-mesh, bands at 4 k-points) on 4 vCPUs, summing to 16 s.", "Our DFT code, HSE06 single point with band energies (2 atoms, 5×5×5 k-mesh, bands at 1 k-point): 9 s on 16 vCPUs (AMD EPYC).", "Our DFT code, r²SCAN DFPT Γ-point phonons, permittivity and Born charges with their ground state (2 atoms, 6×6×6 k-mesh, further k-points of its own for the field's response): 11 s on 4 vCPUs (Intel Xeon 6975P-C).", "pydefect, finite-size charge corrections, 10 runs: 2 to 5 s each on 4 vCPUs, summing to 33 s.", "Its runs, timed or not, include those on the perfect crystal, and the semilocal search for the defect's structures."]}}